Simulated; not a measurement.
{"formula": "K2MnF5·H2O", "space_group": "P2_1/m", "property": "lattice thermal conductivity", "of": {"temperature_K": 600}, "method": {"name": "the phonons' Boltzmann equation with three-phonon, four-phonon and isotope scattering but none by spins, and wave-like tunnelling between branches, on forces from r²SCAN+U", "program": "The DFT code, phono3py 4.13 and FourPhonon 1.3, with our own scripts for the force constants", "known_error": "In our tests near 300 K, some in PBEsol, crystals that were too anharmonic for this method or had imaginary modes came out at 0.3 to 4 times the measured value."}, "notes": ["The forces are those of the antiferromagnetic state that was calculated, at 0 K. Heat that the spins carry is left out, and so is their scattering of phonons. That scattering would lower the lattice's part, above all where the spins are disordered. In our test at 300 K, MnF₂, MnO and MnTe, and NiO and Fe₂O₃ with a U, came out at 0.7 to 1.4 times their measured conductivities, but Cr₂O₃ at 3.4 times.", "An element's sites are numbered in the order in which the structure lists them.", "Wavevectors q are in the reciprocal axes of the conventional cell.", "The remaining notes are on the crystal's structure and ground state.", "In our tests on five chlorides and bromides, the gap in r²SCAN with a U was up to 1.5 eV too narrow. We have tested no fluoride, whose gap may be several eV too narrow.", "r²SCAN+U can choose the wrong magnetic order, or give one to a crystal that really has none."], "caution": "Some of these results are doubtful; see the notes after them.", "structure": {"cell": {"a": 5.87, "b": 8.254, "c": 6.102, "beta": 96.93}, "sites": [["K", "2e", 0.0853, 0.25, 0.5269], ["K", "2e", 0.4993, 0.25, 0.1023], ["Mn", "2a", 0, 0, 0], ["O", "2e", 0.5661, 0.25, 0.5533], ["H", "4f", 0.3663, 0.6551, 0.3691], ["F", "2e", 0.946, 0.25, 1.0171], ["F", "4f", 0.2016, 0.0112, 0.2639], ["F", "4f", 0.2436, 0.0329, 0.8394]], "relaxed_in": "r²SCAN+U (U = 1.7 eV on Mn)", "starting_structure": "a measured one from the Crystallography Open Database"}, "values": {"conductivity_W_per_m_K": null}, "ground_state": {"method": "r²SCAN+U", "program": "dft", "energy_above_hull_meV_per_atom": 0, "magnetic_order": "antiferromagnetic"}, "notes_on_the_results": {"notes": ["The conductivity isn't settled, since in displacements as large as thermal motion's at 600 K the cubic forces are 33.5% of the harmonic ones, and we trust force constants of the lattice at rest only up to 30%. The fitted force constants give no imaginary phonon.", "Its phonons' widths are on average 49.6% of their frequencies, counting none as over 100%, where we trust this perturbation theory only up to 8%. Without four-phonon scattering, whose calculated rates are unsure once they are so high, the mean width would be 17.2%. The solution itself came to 1.27 W/(m K), as a mean over directions. That and the figures below may be far off, and count as no values. In our tests, crystals that were too anharmonic mostly came out at 0.4 to 0.9 times their measured conductivities, but CuI at 4 times. The force constants were fitted to the forces in 70 randomly displaced supercells, with Born charges found by perturbation theory with PBEsol+U, on the crystal as relaxed in that, with a U of 3.9 eV on Mn.", "By direction, the solution came to 0.79 W/(m K) along a, 2.00 along b and 0.92 along c, and its principal values are 0.54, 1.26 and 2.00. The lowest lies 36° from a.", "The heat capacity is 2.72 MJ/(m³ K). In displacements as large as classical thermal motion's, the cubic forces are 34% of the harmonic ones. The strongest bonds set that figure, which says little of a loosely held atom. Over all the modes, most of which carry little heat, the phonons' widths are on average 49.6% of their frequencies, and would be 17.2% without four-phonon scattering. Four-phonon collisions make 51% of the scattering of those that carry the heat.", "Half of the heat is carried by phonons below 107 cm⁻¹, and nine tenths below 362, in a spectrum that reaches 3610 and whose widest gap runs from 1650 to 3535. Half is carried by free paths of over 0.21 nm, in modes that hold 3.3% of the heat capacity. Half is carried by phonons that are faster than 1.7 km/s, and half by those that live longer than 0.12 ps. These medians follow whichever modes still carry the heat, so more scattering can raise them. Those figures are of the mean over directions. In the worst one, half of the heat is carried by modes that hold 2.0% of the heat capacity, and the carriers' velocities have a median component that way of 0.94 km/s, and their lifetimes a median of 0.12 ps. In the best, those are 2.3%, 1.5 km/s and 0.12 ps.", "By frequency, in steps of 50 cm⁻¹ from zero, the shares of the heat are 36, 12, 12, 5, 4, 5, 12, 7 and 3%, with 3% above 450. By branch, counted from the lowest at each wavevector, the first 6 carry 13, 16, 3, 6, 2 and 2%, and the other 60 together 57%.", "These are the 8 modes with the largest shares of the heat on this mesh of 315 wavevectors, each with its number of equivalent wavevectors, its frequency, speed and lifetime, and their joint share: branch 2 at q = (1/9, 0, 0), ×2, 18 cm⁻¹, 2.7 km/s, 2.3 ps, 3.1%; branch 2 at q = (0, 1/5, 0), ×2, 21 cm⁻¹, 2.6 km/s, 1.4 ps, 2.4%; branch 1 at q = (0, 1/5, 0), ×2, 16 cm⁻¹, 1.9 km/s, 1.7 ps, 1.6%; branch 4 at q = (1/9, 1/5, 0), ×4, 48 cm⁻¹, 4.2 km/s, 0.23 ps, 1.6%; branch 2 at q = (1/9, 1/5, 0), ×4, 26 cm⁻¹, 2.4 km/s, 0.70 ps, 1.5%; branch 1 at q = (1/9, 1/5, 0), ×4, 19 cm⁻¹, 1.9 km/s, 1.1 ps, 1.5%; branch 2 at q = (1/9, 1/5, −1/7), ×4, 29 cm⁻¹, 2.2 km/s, 0.77 ps, 1.4%; branch 1 at q = (0, 1/5, 1/7), ×4, 21 cm⁻¹, 2.0 km/s, 0.82 ps, 1.3%. The modes nearest Γ also stand for the longer waves that the mesh misses, so their shares, and those of the lowest frequencies, depend on the mesh. The four-phonon rates are sampled at random, so the lifetime and share of a mode that is scattered mostly that way can be far off.", "It would be 14% higher without four-phonon scattering, the same with one isotope of each element, and the same by relaxation times, which treat every collision as resisting the flow. Tunnelling between modes gives 94% of it, or 1.2 W/(m K), which is left out of the shares of the heat above. In grains of 100 nm, whose walls scatter every phonon, it is 1.26 W/(m K), or 99% as much. That includes 1.2 W/(m K) of tunnelling, which was calculated again with the walls' scattering added to the modes' widths. Of the heat in those grains, tunnelling aside, half is carried below 109 cm⁻¹ and nine tenths below 362, and the lowest three branches carry 32%. With tunnelling, the conductivity within such a grain is 0.79 W/(m K) along a, 2.00 along b and 0.92 along c. Tunnelling isn't calculated again for the mean values without four-phonon scattering and with one isotope of each element, but is held at 1.2 W/(m K).", "By the fitted force constants, the lowest optical mode at Γ is 29 cm⁻¹, with 59% of its kinetic energy on F (32% on F1 and 20% on F2) and 33% on K (25% on K1); and the lowest mode of the waves that double the cell, at q = (1/2, 0, 1/2), is 35 cm⁻¹, with 77% of its kinetic energy on F (32% on F2 and 25% on F1) and 15% on K. Under 40 cm⁻¹ the fit can be off by tens of cm⁻¹, and can hide a weak instability. A mode can be low because its atoms are heavy, so these shares needn't show which atom is held most loosely.", "At 600 K its phonons are strongly damped. Heat then also shifts their frequencies, which is left out, and can change the value by a third or more. The widths and the four-phonon share may be too high, and the conductivity too low, since the crystal has stiff bonds, with phonons up to 3610 cm⁻¹, and where such bonds swing, as in a molecular ion, this method can overstate four-phonon scattering. Hydrogen's zero-point motion is large, and its effect on the force constants is left out. In our test, r²SCAN gave LiH 1.5 times its measured conductivity, and NaH 3 times a pressed pellet's.", "A separate calculation of its harmonic spectrum, by frozen waves, found no imaginary mode at its own wavevectors."]}, "run_times": {"this_property": ["Drawing of randomly displaced supercells: 3 s on 4 vCPUs (AMD EPYC).", "r²SCAN+U single point, 74 runs (spin-polarised): from 12 s (110 atoms, 2 k-points) to 63 s (110 atoms, 2×2×2 k-mesh) on 16 vCPUs (AMD EPYC), summing to 34 min.", "PBEsol+U single point, 4 runs (22 atoms, spin-polarised): from 11 s (20 k-points, light settings) to 20 s (36 k-points) on 4 vCPUs (AMD EPYC), summing to 62 s.", "PBEsol+U single point (22 atoms, 126 k-points, spin-polarised): 20 s on 16 vCPUs (AMD EPYC).", "PBEsol+U search for the lowest filling of the orbitals, 2 runs (22 atoms, 8 k-points, spin-polarised, light settings): 11 s each on 4 vCPUs (AMD EPYC).", "PBEsol+U relaxation (22 atoms, 36 k-points, spin-polarised, 11 steps): 29 s on 16 vCPUs (AMD EPYC).", "PBEsol+U single point with band energies, 3 runs (22 atoms, 126 k-points, spin-polarised): from 21 s (bands at 54 k-points) to 33 s (bands at 133 k-points) on 16 vCPUs (AMD EPYC), summing to 76 s.", "PBEsol+U DFPT permittivity and Born charges with their ground state (22 atoms, 60 k-points, further k-points of its own for the field's response, spin-polarised): 55 s on 16 vCPUs (AMD EPYC).", "phono3py and FourPhonon, phonon Boltzmann transport with three-phonon scattering and randomly sampled four-phonon processes, after a fit of force constants to given forces (22 atoms, 315 three-phonon q-points): 6.2 min on 16 vCPUs (AMD EPYC).", "Together these used 12 vCPU-hours."]}}